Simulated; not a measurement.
{"property": "core-level binding energies and their shifts (XPS)", "surface": "bare bixbyite In₂O₃(111)", "species": "SiMe2(NMe2)2 (bis(dimethylamino)dimethylsilane), adsorbed whole. 2 of its N are each bonded to 1 In of the surface.", "structure_from": "r²SCAN+rVV10 in our DFT code relaxed it, after a search with a learned potential. It's the lowest structure found in which the adsorbate stays whole, and its reactions, which may lead lower, weren't searched for. In that functional it lies at -1.86 eV from the clean slab and the free adsorbate.", "series": ["Core levels after adsorption of SiMe2(NMe2)2 on bare oxides, changing the oxide", "Core levels after adsorption of SiMe2(NMe2)2 on bixbyite In₂O₃(111), changing how the surface is ended"], "slab": "The slab was cut from the bulk crystal, with 3 trilayers, of which the lowest is held. Its back is bare and relaxed. Here its cell has 72 O, 48 In, Si, 6 C, 18 H and 2 N in all, on 1.78 nm², which makes 0.56 of the added species per nm².", "definition": "A binding energy is the energy that takes one electron out of that atom's core shell, with the other electrons relaxed and the nuclei held, as in the main line of an X-ray photoelectron spectrum (XPS). It counts from the clean face's vacuum level, with the substrate's own lines held where they are on the clean face, as spectra are aligned in practice. A measured spectrum counts from the sample's Fermi level, and so lies several eV lower, so it's the distances between the lines here, the substrate's included, that compare with one. A shift is this line less the other, so that a positive one is a higher binding energy. Its initial-state part is the change in the depth of the shell's Kohn–Sham level without a hole, and its final-state part is the rest, which is negative where the hole is better screened. Satellites, multiplets and vibrations are left out.", "method": "Plane-wave PAW DFT in VASP 6.6.1, in r²SCAN, HSE06 and PBEsol, all on that one structure, with a cutoff of 450 eV, real-space projectors, Gaussian smearing of 0.05 eV, the Γ point, and the Coulomb kernel cut off across the vacuum. The PAW files are O, In_d, Si_GW, C, H and N_GW. Each energy is the difference of two self-consistent total energies, with and without the hole (ΔSCF). The hole is spherical and has no spin, and the rest of the core is frozen. The runs have no spin. The electron leaves the slab. Our own classical correction turns the thin slab, with a hole in every cell, into a thick solid with one hole. It treats the hole as a charge in a layered dielectric (after Komsa and Pasquarello, Phys. Rev. Lett. 110, 095505, 2013), whose permittivity is the slab's own answer to a field in r²SCAN. With a hole the bands' fillings are held, with few or no empty bands, so VASP's warnings of too few bands and of their order are expected. The energy is minimised until a step gains under 3 meV, or for at most 16 steps (twice, if those still gain over 30), in PBEsol from the ground state's orbitals, and then in each other functional from the last one's. That aims at the state which grows out of the ground state, though where the hole pulls an empty level down, electrons can drift into it. Charges are Bader's, from critic2, and count the hole's own. They're only a rough guide to a shift, since a hole makes its atom's basin swell, and the border between two atoms of one element moves easily. So a species' gain of Bader electrons overstates what the hole draws from the slab, most of all where its atom is bonded to the surface. A bond here is a distance within about 0.4 Å of the sum of two covalent radii.", "scale": "The calculation gives only differences, so each functional is made to match one measured line of each element, which no shift depends on: Si 2p3/2 at 107.1 eV in SiH4 gas (our estimate from the 107.3 eV that Ozaki et al., 2016 give for Si 2p, which we take for the doublet's centre); N 1s at 405.52 eV in NH3 gas (as given by Jana and Herbert, 2023); C 1s at 290.84 eV in CH4 gas (as given by Wang and Chong, 2025); In 3d5/2 at 443.9 eV from the Fermi level in indium (as given by the X-Ray Data Booklet), with HSE06 made to match r²SCAN on InMe3 gas instead; O 1s at 539.9 eV in H2O gas (as given by Ozaki et al., 2016). ", "known_errors": "Our lab check was on OH, water and small molecules on oxides, half of them on TiO₂. r²SCAN missed 14 measured shifts between two lines of one element in one sample by 0.30 eV on average, or 11% of their mean size (HSE06 by 0.31 eV and PBEsol by 0.29 eV), and by 1.1 at most, and had the right sign in 14 of the 14 of 0.2 eV or more. It missed 4 distances between lines of unlike elements by 0.34 eV on average, or 0.16% (HSE06 by 0.26 eV and PBEsol by 0.53 eV), and by 0.5 at most. That met our own marks. It had no case like this one, with such a species on this sort of substrate, so these values' errors may be larger. The scale of In is set in a metallic crystal, and carries over to other materials less well. On such scales r²SCAN's binding energies of gases were off from measurements by -0.1 to +0.1 eV for Sn, -1.2 to -0.3 eV for Ti, -1.1 to -0.3 eV for Cr, +0.3 to +0.4 eV for Fe and +0.2 to +0.9 eV for Co (at most 0.3%), and no other element was tested. A distance between such a line and another element's has that error too, and shifts between like compounds should be surer. On the molecules by which we chose the PAW files, r²SCAN's shifts differed on average from those of all-electron PySCF, whose whole core relaxes, by 0.18 eV for Si (7%; 6 molecules; 0.11 eV in the final-state part alone), 0.04 eV for N (1%; 8 molecules; 0.02 eV in the final-state part alone), 0.05 eV for C (1%; 10 molecules; 0.03 eV in the final-state part alone), 0.04 eV for In (2%; 3 molecules; 0.08 eV in the final-state part alone) and 0.03 eV for O (2%; 8 molecules; 0.05 eV in the final-state part alone). In tests on a few insulators and semiconductors, a line moved by 0.03 eV on average and 0.16 at most with the holes twice as far apart, at the same coverage (21 holes, in PBEsol); by 0.03 eV on average and 0.10 at most with a thicker slab (9 holes, in PBEsol); by 0.01 eV on average and 0.08 at most with a finer k-mesh (15 holes, in PBEsol); by 0.03 eV on average and 0.13 at most with a cutoff of 600 eV and exact projectors (9 holes, in r²SCAN). Between our thin slabs of one compound, the distance of the substrate's own lines from each other varies by up to about 0.4 eV (0.7 in SrTiO₃). No shift of a surface species from a free molecule was checked against measurements, and such a one also has the error of the face's vacuum level. The lines are for this coverage, and include the field of the species in the other cells. In three PBEsol tests outside metals, a quarter of the coverage moved a line by 0.14 to 0.37 eV, or 14 to 27% of the species' change to the vacuum level. A line also depends on its structure: bonds 0.02 Å shorter moved one molecule's Hf 4f by 0.22 eV.", "substrate": {"about": "Its own lines are of a hole on one atom near the clean slab's middle, which is only 4 Å under its outermost atoms, moved by their initial-state shifts to the mean of that element's atoms there.", "binding_energy_eV": {"In 3d5/2": {"r²SCAN": 449.37, "HSE06": 449.38, "PBEsol": 449.3}, "O 1s": {"r²SCAN": 534.94, "HSE06": 534.9, "PBEsol": 535.11}}, "standard_deviation_of_those_atoms'_levels_in_r²SCAN_eV": {"In": 0.1, "O": 0.14}, "electronic_permittivity_in_the_slab's_middle_in_r²SCAN": 4.5, "change_of_the_vacuum_level_from_the_clean_face's_in_r²SCAN_eV": -0.9}, "lines": [{"line": "Si 2p3/2", "atom": "Si1", "which_is": "Si in SiMe2(NMe2)2, bonded to 2 N and 2 C", "atoms_like_it_with_itself": 1, "bond_lengths_ang": {"N": [1.81, 1.83], "C": [1.85, 1.88]}, "height_over_the_clean_face's_outermost_heavy_atom_ang": 2.0, "binding_energy_eV": {"r²SCAN": 107.08, "HSE06": 107.12, "PBEsol": 106.98}, "shifts": [{"from": "free SiMe2(NMe2)2's Si bonded to 2 N and 2 C", "eV": {"r²SCAN": 1.14, "HSE06": 1.15, "PBEsol": 1.08}, "initial-state_part_in_r²SCAN_eV": 2.27, "final-state_part_in_r²SCAN_eV": -1.13}], "in_r²SCAN": {"bader_charge_without_and_with_the_hole_e": [2.89, 2.23], "species'_gain_of_bader_electrons_with_the_hole": 0.19, "correction_for_the_hole's_images_already_included_eV": 2.04}}, {"line": "N 1s", "atom": "N2", "which_is": "N in SiMe2(NMe2)2, bonded to 2 C and Si, and to In of the surface", "atoms_like_it_with_itself": 2, "bond_lengths_ang": {"C": [1.47, 1.49], "Si": [1.81], "surface In": [2.45]}, "height_over_the_clean_face's_outermost_heavy_atom_ang": 1.3, "binding_energy_eV": {"r²SCAN": 404.87, "HSE06": 404.93, "PBEsol": 404.95}, "shifts": [{"from": "free SiMe2(NMe2)2's N bonded to 2 C and Si", "eV": {"r²SCAN": 1.22, "HSE06": 1.25, "PBEsol": 1.14}, "initial-state_part_in_r²SCAN_eV": 2.66, "final-state_part_in_r²SCAN_eV": -1.44}], "in_r²SCAN": {"bader_charge_without_and_with_the_hole_e": [-1.47, -1.3], "species'_gain_of_bader_electrons_with_the_hole": 0.19, "range_of_the_like_atoms'_initial-state_shifts_from_this_one_eV": [0.0, 0.07], "correction_for_the_hole's_images_already_included_eV": 1.97}}, {"line": "C 1s", "atom": "C3", "which_is": "C in SiMe2(NMe2)2, bonded to 3 H and N", "atoms_like_it_with_itself": 4, "bond_lengths_ang": {"H": [1.09, 1.1, 1.1], "N": [1.49]}, "height_over_the_clean_face's_outermost_heavy_atom_ang": 1.5, "binding_energy_eV": {"r²SCAN": 291.54, "HSE06": 291.58, "PBEsol": 291.43}, "shifts": [{"from": "free SiMe2(NMe2)2's C bonded to 3 H and N", "eV": {"r²SCAN": 0.5, "HSE06": 0.53, "PBEsol": 0.41}, "initial-state_part_in_r²SCAN_eV": 1.84, "final-state_part_in_r²SCAN_eV": -1.34}], "in_r²SCAN": {"bader_charge_without_and_with_the_hole_e": [0.23, -0.81], "species'_gain_of_bader_electrons_with_the_hole": 0.14, "range_of_the_like_atoms'_initial-state_shifts_from_this_one_eV": [-0.2, 0.19], "correction_for_the_hole's_images_already_included_eV": 1.96}}, {"line": "C 1s", "atom": "C4", "which_is": "C in SiMe2(NMe2)2, bonded to 3 H and Si", "atoms_like_it_with_itself": 1, "bond_lengths_ang": {"H": [1.09, 1.09, 1.09], "Si": [1.85]}, "height_over_the_clean_face's_outermost_heavy_atom_ang": 2.3, "binding_energy_eV": {"r²SCAN": 289.63, "HSE06": 289.65, "PBEsol": 289.66}, "shifts": [{"from": "free SiMe2(NMe2)2's C bonded to 3 H and Si", "eV": {"r²SCAN": 0.06, "HSE06": 0.05, "PBEsol": 0.02}, "initial-state_part_in_r²SCAN_eV": 1.15, "final-state_part_in_r²SCAN_eV": -1.09}], "in_r²SCAN": {"bader_charge_without_and_with_the_hole_e": [-0.75, -1.45], "species'_gain_of_bader_electrons_with_the_hole": 0.13, "correction_for_the_hole's_images_already_included_eV": 2.06}}, {"line": "C 1s", "atom": "C5", "which_is": "C in SiMe2(NMe2)2, bonded to 3 H and Si", "atoms_like_it_with_itself": 1, "bond_lengths_ang": {"H": [1.09, 1.09, 1.09], "Si": [1.88]}, "height_over_the_clean_face's_outermost_heavy_atom_ang": 3.7, "binding_energy_eV": {"r²SCAN": 290.18, "HSE06": 290.2, "PBEsol": 290.19}, "shifts": [{"from": "free SiMe2(NMe2)2's C bonded to 3 H and Si", "eV": {"r²SCAN": 0.6, "HSE06": 0.6, "PBEsol": 0.55}, "initial-state_part_in_r²SCAN_eV": 1.51, "final-state_part_in_r²SCAN_eV": -0.91}], "in_r²SCAN": {"bader_charge_without_and_with_the_hole_e": [-0.67, -1.36], "species'_gain_of_bader_electrons_with_the_hole": 0.14, "correction_for_the_hole's_images_already_included_eV": 2.22}}, {"line": "In 3d5/2", "atom": "In6", "which_is": "surface In bonded to 5 O, and to N of the species", "atoms_like_it_with_itself": 2, "bond_lengths_ang": {"O": [2.08, 2.14, 2.2, 2.2, 2.3], "species N": [2.45]}, "height_over_the_clean_face's_outermost_heavy_atom_ang": -1.0, "binding_energy_eV": {"r²SCAN": 449.48, "HSE06": 449.5, "PBEsol": 449.39}, "shifts": [{"from": "the substrate's own line", "eV": {"r²SCAN": 0.11, "HSE06": 0.11, "PBEsol": 0.1}, "initial-state_part_in_r²SCAN_eV": 0.08, "final-state_part_in_r²SCAN_eV": 0.03}], "in_r²SCAN": {"bader_charge_without_and_with_the_hole_e": [1.91, 2.32], "correction_for_the_hole's_images_already_included_eV": 1.75}}], "agreement_of_the_functionals": {"shifts_whose_sign_they_agree_on": 4, "shifts_whose_sign_they_disagree_on": 0, "other_shifts_within_0.1_eV_of_zero_in_one_or_more": 2, "their_mean_span": "0.07 eV, or 11% of the shifts' mean size"}, "clean_face's_top_atoms'_binding_energies_in_r²SCAN_eV": ["In bonded to 6 O, 0.8 Å deep: 448.85", "In bonded to 6 O, 1.1 Å deep: 449.18", "In bonded to 5 O, 0.9 Å deep: 449.55"], "structure": {"about": "In Å, with z along the outward normal. The atoms with lines are numbered, and the rest of the species and the slab's nearest atoms follow.", "cell_ang": [[14.324, 0.0, 0.0], [-7.162, 12.405, 0.0], [0.0, 0.0, 23.0]], "atoms": ["Si1 0.00 0.00 0.00", "N2 1.50 0.74 -0.69", "C3 -2.00 -1.73 -0.54", "C4 -1.29 1.30 0.26", "C5 0.50 -0.60 1.71", "In6 1.09 1.46 -3.00", "H 0.79 0.24 2.34", "H -0.36 -1.07 2.20", "H 1.31 -1.32 1.73", "H -1.10 1.80 1.21", "H -2.30 0.88 0.32", "H -1.32 2.05 -0.54", "C 0.15 -2.76 -0.43", "N -0.56 -1.53 -0.84", "H -0.27 -3.60 -0.98", "H 1.22 -2.69 -0.67", "H 0.05 -2.97 0.64", "H -2.33 -2.65 -1.04", "H -2.60 -0.89 -0.90", "H -2.18 -1.86 0.53", "C 2.68 -0.14 -0.58", "C 1.82 2.00 0.03", "H 2.46 -1.13 -0.96", "H 3.02 -0.24 0.45", "H 3.52 0.27 -1.16", "H 1.04 2.73 -0.11", "H 2.75 2.41 -0.37", "H 1.98 1.82 1.10", "O -0.79 0.66 -2.58", "O 3.04 2.11 -3.59", "O 0.81 1.48 -5.18", "O 0.95 3.59 -2.46", "O 1.48 -0.77 -3.43", "O -4.32 0.34 -1.99", "O -2.37 3.25 -2.34", "In -0.64 -1.35 -3.25", "O -0.81 -3.46 -3.46", "In 3.22 -1.91 -3.37", "In 5.04 1.61 -2.98", "O -0.80 -6.02 -2.47", "In 0.79 -4.97 -3.35", "In -4.58 -1.52 -2.99", "O -2.71 -0.92 -3.84", "O 4.63 -0.32 -3.85", "In -2.72 1.26 -3.15", "In -2.47 -4.95 -3.13", "O 6.51 0.46 -1.98", "In 2.93 4.28 -2.86", "O 4.88 3.67 -2.34", "O -4.00 -3.52 -3.60", "O 2.67 -4.05 -3.35", "O 4.94 -2.76 -2.49"]}, "run_times": ["the ground state of a slab in VASP, in PBEsol and then r²SCAN and then HSE06, with its answer to a field (147 atoms): 5,095 s on 16 vCPUs (AMD EPYC).", "a core hole of a slab in VASP, in PBEsol and then r²SCAN and then HSE06, 6 runs (147 atoms): 2,150 to 3,200 s each on 16 vCPUs (AMD EPYC, Intel Xeon)."]}